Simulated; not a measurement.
{"formula": "NaCaIrH6", "space_group": "F-43m", "property": "infrared spectrum", "method": {"name": "r²SCAN, from the harmonic vibrations at Γ and the Born charges", "program": "dft", "known_error": "In our tests of r²SCAN on 200 measured infrared and Raman lines of 41 crystals, half of the frequencies were within 1.6% and nine in ten within 7%, soft ones worst, but no intensity was compared with a measurement."}, "notes": ["By symmetry, the optical modes are A1 + E, seen in Raman spectra alone; 5T2, seen in both Raman and infrared spectra; and 2T1, seen in neither.", "Only a few kinds of bond are examined in naming a mode's motion, so it may also stretch others.", "The lines are at their harmonic, transverse frequencies. Stability away from Γ wasn't calculated. Intensities are areas, averaged over directions and for a mole of the formula as it's written. A relative one has the largest as 100, and is null where symmetry forbids the line. Only the main shares of the kinetic energy are given.", "The values leave out spin–orbit coupling.", "The remaining notes are on the crystal's structure and ground state.", "The gap in r²SCAN is typically 20 to 30% too narrow, by our tests.", "With spin–orbit coupling a gap in r²SCAN is usually too narrow, so it needn't be nearer the real one than the gap without."], "structure": {"cell": {"a": 7.175}, "sites": [["Na", "4a", 0, 0, 0], ["Ca", "4b", 0.5, 0.5, 0.5], ["Ir", "4c", 0.25, 0.25, 0.25], ["H", "24g", 0.0177, 0.25, 0.25]], "relaxed_in": "r²SCAN", "starting_structure": "a calculated one from the Materials Project"}, "values": {"infrared_active_lines": 5, "strongest_line_cm-1": 1757, "its_intensity_km_per_mol": 4622, "total_intensity_km_per_mol": 5403, "highest_polar_longitudinal_frequency_cm-1": 1822, "lines": [{"frequency_cm-1": 163, "symmetry": "T2", "relative_intensity": 12, "raman_active": true, "kinetic_energy": "Na 50%, Ca 27%, Ir 23%"}, {"frequency_cm-1": 186, "symmetry": "T2", "relative_intensity": 1, "raman_active": true, "kinetic_energy": "Ca 57%, Na 41%"}, {"frequency_cm-1": 417, "symmetry": "T1", "relative_intensity": null, "raman_active": false, "kinetic_energy": "H 100%", "motion": "turns IrH₆ groups"}, {"frequency_cm-1": 837, "symmetry": "T2", "relative_intensity": 3, "raman_active": true, "kinetic_energy": "H 100%", "motion": "bends IrH₆ groups"}, {"frequency_cm-1": 873, "symmetry": "T1", "relative_intensity": null, "raman_active": false, "kinetic_energy": "H 100%", "motion": "bends IrH₆ groups"}, {"frequency_cm-1": 930, "symmetry": "T2", "relative_intensity": 0, "raman_active": true, "kinetic_energy": "H 99%", "motion": "bends IrH₆ groups"}, {"frequency_cm-1": 1757, "symmetry": "T2", "relative_intensity": 100, "raman_active": true, "kinetic_energy": "H 99%", "motion": "stretches Ir–H antisymmetrically"}, {"frequency_cm-1": 2069, "symmetry": "E", "relative_intensity": null, "raman_active": true, "kinetic_energy": "H 100%", "motion": "stretches Ir–H antisymmetrically"}, {"frequency_cm-1": 2093, "symmetry": "A1", "relative_intensity": null, "raman_active": true, "kinetic_energy": "H 100%", "motion": "stretches Ir–H symmetrically"}]}, "ground_state": {"method": "r²SCAN", "program": "dft", "energy_above_hull_meV_per_atom": 0, "magnetic_order": "none"}, "notes_on_the_results": {"notes": ["The Born charges, as means over directions and each element's atoms, are 1.01 for Na, 2.18 for Ca, −1.66 for Ir and −0.25 for H. A line's dipole needn't follow from the mean Born charges, since their principal values run from −0.91 to 0.14 for H. A flat surface's strongest phonon polariton, at which the permittivity is −1, lies at 1809 cm⁻¹."]}, "run_times": {"this_property": ["r²SCAN DFPT Γ-point phonons, permittivity and Born charges with their ground state (9 atoms, 5×5×5 k-mesh, further k-points of its own for the field's response): 23 s on 4 vCPUs (AMD EPYC)."]}}